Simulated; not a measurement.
{"formula": "C12H8Br2CoN4", "space_group": "P-1", "property": "Bader charges", "method": {"name": "r²SCAN+rVV10, with Bader's analysis of the density", "program": "our DFT code", "known_error": "In our tests on over 100 crystals, our DFT code's and VASP's mean charges of an element differed by 0.01 e in the median, and by about 0.3 e at most, in perchlorates, where our DFT code's match a calculation with all the electrons."}, "notes": ["Sites are numbered by element in the order of the structure's list, and are given only where an element's atoms differ by 0.05 e or more.", "A Bader charge is not an oxidation state: in a salt it's usually smaller, and in an alloy it also counts how the atoms share the space.", "Our own script averages the atoms' charges, and gives any maximum of the density on a bond between two like atoms of a non-metal or metalloid to those atoms.", "The remaining notes are on the crystal's structure and ground state.", "Without a U, the gap in r²SCAN+rVV10 of a compound with moments on an open d shell can be several times too narrow.", "r²SCAN+rVV10 can choose the wrong magnetic order, or give one to a crystal that really has none."], "caution": "The crystal's structure or ground state is in some doubt; see the notes after the results.", "values": {"mean_charges_e": {"Co": 1.18, "C": 0.36, "N": -1.3, "H": 0.12, "Br": -0.61}, "charges_of_unlike_sites_e": {"C1": 0.52, "C2": 0.01, "C3": 0.59, "C4": 0.53, "C5": 0.09, "C6": 0.58, "C7": 0.01, "C8": 0.94, "C9": 0.08, "C10": 0.0, "C11": 0.01, "C12": 0.93, "N1": -1.34, "N2": -1.34, "N3": -1.25, "N4": -1.27, "H1": 0.08, "H2": 0.13, "H3": 0.1, "H4": 0.12, "H5": 0.15, "H6": 0.11, "H7": 0.08, "H8": 0.16}, "mean_basin_volumes_Å3": {"Co": 10.6, "C": 10.5, "N": 18.0, "H": 6.0, "Br": 33.5}}, "structure": {"cell": {"a": 3.684, "b": 13.414, "c": 13.437, "alpha": 86.71, "beta": 87.1, "gamma": 83.95}, "sites": [["Co", "1a", 0, 0, 0], ["Co", "1g", 0, 0.5, 0.5], ["C", "2i", -0.0074, 0.1556, 0.8259], ["C", "2i", 0.051, 0.193, 0.7288], ["C", "2i", 0.0725, 0.4982, 0.2772], ["C", "2i", 0.1332, 0.3368, 0.345], ["C", "2i", 0.1701, 0.4659, 0.1818], ["C", "2i", 0.0846, 0.9929, 0.7779], ["C", "2i", 0.1346, 0.1278, 0.6529], ["C", "2i", 0.1893, 0.5404, 0.1025], ["C", "2i", 0.1493, 0.025, 0.6785], ["C", "2i", 0.229, 0.2987, 0.2524], ["C", "2i", 0.2529, 0.3632, 0.1686], ["C", "2i", 0.2376, 0.9507, 0.6074], ["N", "2i", 0.0596, 0.4356, 0.3576], ["N", "2i", 0.0126, 0.0567, 0.8503], ["N", "2i", 0.2051, 0.6044, 0.0414], ["N", "2i", 0.3138, 0.8873, 0.5529], ["H", "2i", 0.0337, 0.2729, 0.7121], ["H", "2i", -0.0696, 0.2051, 0.8868], ["H", "2i", 0.0058, 0.577, 0.2894], ["H", "2i", 0.1165, 0.2879, 0.4117], ["H", "2i", 0.1888, 0.1546, 0.5767], ["H", "2i", 0.0966, 0.9137, 0.8], ["H", "2i", 0.2892, 0.2184, 0.246], ["H", "2i", 0.3326, 0.336, 0.0956], ["Br", "2i", 0.4405, 0.129, 0.0383], ["Br", "2i", 0.4625, 0.6269, 0.4434]], "relaxed_in": "r²SCAN+rVV10", "starting_structure": "a measured one from the Crystallography Open Database"}, "ground_state": {"method": "r²SCAN+rVV10", "program": "our DFT code", "energy_above_hull_meV_per_atom": 285, "magnetic_order": "ferrimagnetic", "kind_of_order_is_decided_in_this_method": false}, "notes_on_the_results": {"notes": ["The remaining notes are on the crystal's structure and ground state.", "The crystal's relaxation moved far from the starting structure.", "Its volume ends 6% smaller than in the measured structure from which it began. The calculation leaves out thermal and zero-point expansion.", "An atom of Co has a shortest bond of 2.11 Å, against 1.91 in the starting structure. So it may have ended in a higher spin state than the real crystal's, and then the structure, moments and gap aren't the real one's.", "The magnetic order is undecided, since the lowest states are too close to rank with confidence. Its opposed Co moments are equal, as in an antiferromagnet, and it counts as ferrimagnetic only because no symmetry relates their sites."]}, "run_times": {"this_property": ["Our DFT code, r²SCAN+rVV10 single point with Bader charges (54 atoms, 64 k-points, spin-polarised): 11 min on 32 vCPUs (AMD EPYC)."]}}